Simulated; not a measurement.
{"formula": "PtGe2Te2Se2", "space_group": "C2/m", "property": "effective masses", "method": {"name": "r²SCAN+rVV10 without spin–orbit coupling or phonons, as the bare bands' conductivity masses, averaged over each edge's carriers at 300 K", "program": "The DFT code and BoltzTraP2 26.3.1"}, "notes": ["The layers lie in the ab plane.", "A carrier's mass is the harmonic mean over directions.", "The distance to the next band is the least at one k-point, among the states within 0.1 eV of the edge.", "Spin–orbit coupling on its heavy atoms can change the masses markedly.", "Coordinates of k are in the reciprocal axes of the conventional cell.", "The remaining notes are on the crystal's structure and ground state.", "Without spin–orbit coupling, a narrow gap in r²SCAN+rVV10 of a compound of Sb, Te, Hg or Tl can be too wide as well as too narrow."], "caution": "Some of these results are doubtful; see the notes after them.", "structure": {"cell": {"a": 11.452, "b": 3.821, "c": 9.067, "beta": 116.64}, "sites": [["Pt", "2a", 0, 0, 0], ["Ge", "4i", 0.2392, 0, 0.1893], ["Te", "4i", 0.4727, 0, 0.187], ["Se", "4i", 0.1878, 0, 0.6204]], "relaxed_in": "r²SCAN+rVV10", "starting_structure": "a calculated one from the Alexandria database"}, "values": {"electron_mass_mₑ": 0.12, "electron_masses_by_direction_mₑ": {"along [10−1]": 0.071, "along b": 0.15, "at 14° from [101]": 0.23}, "electron_mass_within_layers_mₑ": 0.11, "electron_density_of_states_mass_mₑ": 0.12, "effective_density_of_conduction_states_at_300_K_per_cm3": 1e+18, "conduction_bottom_at": "Γ", "distance_to_the_next_conduction_band_eV": 1.29, "hole_mass_mₑ": 0.39, "hole_masses_by_direction_mₑ": {"along [10−1]": 0.23, "along b": 0.46, "at 14° from [101]": 0.9}, "hole_mass_within_layers_mₑ": 0.34, "hole_density_of_states_mass_mₑ": 0.82, "effective_density_of_valence_states_at_300_K_per_cm3": 1.9e+19, "valence_top_at": "near k = (0.57, 0, 0.3)", "distance_to_the_next_valence_band_eV": 0.2}, "ground_state": {"method": "r²SCAN+rVV10", "program": "dft", "energy_above_hull_meV_per_atom": 61, "magnetic_order": "none"}, "notes_on_the_results": {"notes": ["The gap of these bands, 0.13 eV, is well under HSE06's with spin–orbit coupling, 0.40, so a light band's mass is probably too light."], "on_the_method": {"known_error": "These bands' gap is far from HSE06's, which our tests don't cover, and a light band's mass can then be off by a factor of two or more."}}, "run_times": {"this_property": ["r²SCAN+rVV10 single point with band energies, 5 runs (7 atoms, 135 k-points): from 7 s (bands at 85 k-points) to 18 s (bands at 250 k-points) on 16 vCPUs (AMD EPYC), summing to 62 s.", "r²SCAN+rVV10 single point with band energies (7 atoms, 135 k-points, bands at 1 k-point): 12 s on 4 vCPUs (AMD EPYC).", "BoltzTraP2, band interpolation and Boltzmann transport (7 atoms, 3 bands, 585 irreducible k-points): 6 s on 4 vCPUs (AMD EPYC).", "Together these used 18 vCPU-minutes."]}}